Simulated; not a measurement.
{"series": "the O 1s line of O that is bonded to one Hf and one Ti at an interface, from that of the monoclinic HfO₂(010) there, by the stack", "what_changes": "the stack, and the atom's own place and strain", "about": "These values are gathered from the members' own records, and the series may have further members that aren't given here. A pair of members is compared in the methods that have both. The methods disagree on it if two put it in opposite orders, each by more than any stated margin, and it's otherwise too close to tell if one is within that margin. Signs are counted likewise. A percentage is null where the mean size is within the margin. Agreement between methods doesn't show that they're right.", "quantities": [{"quantity": "its shift, in eV", "methods_and_checks": ["XPS binding energies by ΔSCF in VASP 6.6.1, with plane waves to 420 eV and PAW potentials, in the meta-GGA r²SCAN, the meta-GGA LAK and the GGA PBEsol, each self-consistent. A binding energy is the total energy with one core electron taken from one atom, less the ground state's, with the atoms held. The valence electrons relax about the hole. The hole is spherical and has no spin, and the other core electrons are frozen, so there are no multiplets, spin–orbit splittings, satellites or widths. The structures were relaxed beforehand in our DFT code's r²SCAN. The runs have the one k-point (¼, ¼, 0), 0.2 eV of Gaussian smearing and no spin. The electron goes to the Fermi level, so the cell stays neutral. The hole's periodic images are removed by this study's own model of a Gaussian charge between grounded plates, with the oxide's calculated optical permittivity. The metal's electrons screen the hole, partly on its own atom, whose gain is counted in the bands within about 1 eV of the Fermi level. Holes are made only in the metal and within about 5.5 Å of it, since in so small a cell a further one and its images can pull the oxide's conduction band down to the Fermi level. Each binding energy is calculated as a difference from the same line in a gas, and put on an absolute scale by the measured O 1s at 539.9 eV in H₂O (as given in Huang, J. Chem. Theory Comput., 20, 7990, 2024). A shift uses no measured value. Against measurements, this study's HSE06 values (r²SCAN's at metals) were off on average by 0.32 eV (28.4%) in 55 shifts of atoms at interfaces or defects (with the right sign in 50 of the 51 of 0.3 eV or more), 0.33 eV (12.1%) in 16 shifts between layers (with the right sign in 16 of the 16 of 0.3 eV or more) and 0.42 eV (42% of a typical shift of 1 eV) in 38 lines counted from another element's or from a metal's Fermi level. Our marks are 25% with nine right signs in ten for each of the first two groups, and 0.5 eV for the third. By those, the first misses. Without GeO₂'s values, whose miss led us to change Ge's PAW file, the first group was 0.29 eV (26.6%) off, and the first misses. 49 more measured values have no calculated one. A measured peak's assignment to a bonding is itself often inferred, and some were measured on another shell, as Ga's and Ge's 3d. Of the shifts in the first two groups, O's 12 were 0.50 eV (32.1%) off. As a test of the frozen core, HSE06's shifts between gas molecules were set against all-electron ΔSCF in PySCF: O 1s was, on average over 15 shifts, 0.02 eV (1%) off. Each value is one atom's, in one small model, and atoms of one bonding differ by a few tenths of an eV in a glass. The core is frozen but for the hole."], "members": [{"member": "O286 in a stack of monoclinic HfO₂(010) between TiN(001) electrodes with 3.7 more O per nm², 1.9 Å into the monoclinic HfO₂(010) from the electrode's outer plane at interface 2", "note": "At a gate the oxide's mean line has the screening of up to three holes, which the metal screens unevenly, so it's uncertain by a few tenths of an eV.", "r²SCAN": -0.9, "LAK": -0.89, "PBEsol": -0.89}, {"member": "O289 in a stack of monoclinic HfO₂(010) between TiN(001) electrodes with 7.5 more O per nm², 1.6 Å into the monoclinic HfO₂(010) from the electrode's outer plane at interface 1", "note": "At a gate the oxide's mean line has the screening of up to three holes, which the metal screens unevenly, so it's uncertain by a few tenths of an eV.", "r²SCAN": -1.22, "LAK": -1.23, "PBEsol": -1.15}], "agreement": {"margin": 0.1, "all methods": {"on_each_member's_sign": {"agree": 2, "disagree": 0}, "on_each_pair's_order": {"agree": 1, "disagree": 0}}, "LAK against r²SCAN": {"on_each_member's_sign": {"agree": 2, "disagree": 0}, "on_each_pair's_order": {"agree": 1, "disagree": 0}, "mean_difference": 0.0, "mean_absolute_difference_as_percent_of_the_mean_size": 0.9, "mean_absolute_difference_in_changes_between_members_as_percent_of_their_mean_size": 6.3}, "PBEsol against r²SCAN": {"on_each_member's_sign": {"agree": 2, "disagree": 0}, "on_each_pair's_order": {"agree": 1, "disagree": 0}, "mean_difference": 0.04, "mean_absolute_difference_as_percent_of_the_mean_size": 3.8, "mean_absolute_difference_in_changes_between_members_as_percent_of_their_mean_size": 18.8}}}]}